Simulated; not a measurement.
{"formula": "Na2Cu2TeO6", "space_group": "C2/m", "property": "band gap and magnetic moments under pressure", "method": {"name": "r²SCAN, from cells of slightly less and more volume with the shape and atoms relaxed, at 0 K", "program": "dft", "known_error": "In our tests of r²SCAN on nine mostly stiff crystals without moments, the gap's dE/d ln V was on average 1.0 eV from the measured one and its dE/dP 7 meV per GPa, though a soft crystal's error per GPa can be many times that, and those tests say nothing of a magnet's slopes."}, "notes": ["The slopes leave out spin–orbit coupling, which can change them.", "The remaining notes are on the crystal's structure and ground state.", "r²SCAN can choose the wrong magnetic order, or give one to a crystal that really has none."], "caution": "Some of these results are doubtful; see the notes after them.", "structure": {"cell": {"a": 5.77, "b": 8.647, "c": 5.942, "beta": 114.51}, "sites": [["Na", "4g", 0, 0.1851, 0], ["Cu", "4h", 0, 0.3355, 0.5], ["Te", "2c", 0, 0, 0.5], ["O", "4i", 0.2438, 0, 0.34], ["O", "8j", 0.1895, 0.164, 0.7156]], "relaxed_in": "r²SCAN", "starting_structure": "a measured one from the Crystallography Open Database"}, "values": {"gap_slope_with_pressure_meV_per_GPa": 2.6, "gap_slope_with_log_volume_eV": -0.18, "least_direct_gap_slope_with_log_volume_eV": 0.56, "log_moment_slope_with_log_volume": -0.02, "hydrostatic_bulk_modulus_GPa": 68.9}, "ground_state": {"method": "r²SCAN", "program": "dft", "energy_above_hull_meV_per_atom": 0, "band_gap_eV": 1.61, "band_gap_with_spin_orbit_eV": 1.6, "magnetic_order": "antiferromagnetic"}, "notes_on_the_results": {"notes": ["With 2% less and more volume (steps of 0.02 in ln V), and the shape and atoms relaxed, in the same magnetic order, the pressure changes by +1.45 and −1.31 GPa, which is a bulk modulus of 68.9 GPa. Each 1% of volume changes a by 0.45%, b by 0.08% and c by 0.49%, and the angles too.", "The r²SCAN gap changes by +1 meV when squeezed and by −6 meV when stretched, so dE/d ln V is −0.18 eV and dE/dP is 2.6 meV per GPa. The two sides differ, so that slope is rough.", "The least direct gap changes by −14 meV when squeezed and by +8 meV when stretched, so its dE/d ln V is 0.56 eV and its dE/dP is −8.1 meV per GPa. The two sides differ, so that slope is rough.", "The integral of the spin density's size, which is 0.19 μB per atom, changes by +0.04% when squeezed and by −0.05% when stretched, so d ln m/d ln V is −0.02.", "A slope of under 1 eV in the volume is within the method's error, so even its sign is unsure.", "The remaining notes are on the crystal's structure and ground state.", "Without a U, the gap in r²SCAN of a compound with moments on an open d shell can be several times too narrow."]}, "run_times": {"this_property": ["r²SCAN relaxation in a fixed cell, 9 runs (22 atoms, 168 k-points, spin-polarised): from 46 s (3 steps) to 76 s (4 steps) on 16 vCPUs (AMD EPYC), summing to 8.4 min.", "r²SCAN single point with band energies, 3 runs (22 atoms, 168 k-points, spin-polarised): from 40 s to 49 s (both of those: bands at 97 k-points) on 16 vCPUs (AMD EPYC), summing to 2.1 min.", "Together these used 2.8 vCPU-hours."]}}